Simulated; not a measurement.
{"formula": "YPtAl5", "space_group": "P4/mmm", "property": "plasma frequency and Fermi velocity", "method": {"name": "r²SCAN", "program": "The DFT code and BoltzTraP2 26.3.1", "known_error": "In our tests on 28 metals, its plasma frequencies missed the measured ones by 13% in the median and were mostly too high, most of all in the magnets Fe and FeSn, at 1.7 and 2.6 times the measured."}, "notes": ["BoltzTraP2 interpolated the bands from 390 irreducible k-points. The sums over the Fermi surface are at 300 K, without spin–orbit coupling. The plasma frequency is Drude's, unscreened. All electrons are taken to have one mean free path λ, which isn't calculated. Correlations that make electrons heavier are left out."], "values": {"plasma_frequency_eV": 5.16, "rms_fermi_velocity_1e5_m_per_s": 8.1, "resistivity_times_mean_free_path_1e-16_ohm_m2": 15.7, "lowest_plasma_frequency_eV": 3.71, "highest_plasma_frequency_eV": 5.75, "resistivity_times_mean_free_path_along_best_axis_1e-16_ohm_m2": 12.9, "resistivity_times_mean_free_path_along_worst_axis_1e-16_ohm_m2": 27.9}, "structure": {"cell": {"a": 4.3, "c": 6.899}, "sites": [["Y", "1a", 0, 0, 0], ["Pt", "1b", 0, 0, 0.5], ["Al", "1c", 0.5, 0.5, 0], ["Al", "4i", 0, 0.5, 0.2998]], "relaxed_in": "r²SCAN", "starting_structure": "a calculated one from the Alexandria database"}, "ground_state": {"method": "r²SCAN", "program": "dft", "energy_above_hull_meV_per_atom": 59, "magnetic_order": "none"}, "notes_on_the_results": {"notes": ["The plasma frequency is 5.75 eV in the ab plane and 3.71 along c, with a root mean square of 5.16. On their own k-mesh, these sums have 0.28 states per eV and atom at the Fermi level.", "The resistivity times λ is 12.9 × 10⁻¹⁶ Ω m² in the ab plane and 27.9 along c, with a harmonic mean of 15.7."]}, "run_times": {"this_property": ["r²SCAN single point with band energies, 2 runs (7 atoms, 384 k-points): 8 s (bands at 72 k-points) and 10 s (bands at 165 k-points) on 4 vCPUs (AMD EPYC).", "r²SCAN single point with band energies, 3 runs (7 atoms, 384 k-points): from 7 s to 7 s (both of those: bands at 320 k-points) on 16 vCPUs (AMD EPYC), summing to 21 s.", "BoltzTraP2, band interpolation and Boltzmann transport, 3 runs (7 atoms, 5 bands): from 11 s (72 irreducible k-points) to 14 s (390 irreducible k-points) on 4 vCPUs (AMD EPYC), summing to 37 s.", "Together these used 9.3 vCPU-minutes."]}}